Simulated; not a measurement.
{"formula": "Cs6AuH2Br3", "space_group": "C2/m", "property": "Bader charges", "method": {"name": "r²SCAN+rVV10, with Bader's analysis of the density", "program": "our DFT code", "known_error": "In our tests on over 100 crystals, our DFT code's and VASP's mean charges of an element differed by 0.01 e in the median, and by about 0.3 e at most, in perchlorates, where our DFT code's match a calculation with all the electrons."}, "notes": ["A Bader charge is not an oxidation state: in a salt it's usually smaller, and in an alloy it also counts how the atoms share the space.", "Our own script averages the atoms' charges, and gives any maximum of the density on a bond between two like atoms of a non-metal or metalloid to those atoms.", "The values leave out spin–orbit coupling.", "The remaining notes are on the crystal's structure and ground state.", "In our tests on compounds of Rh, Ir, Pd, Pt or Au with oxygen or a halogen, the gap in r²SCAN+rVV10 was typically 30 to 50% narrower than HSE06's, which may itself be too wide."], "values": {"mean_charges_e": {"Cs": 0.8, "Au": -0.78, "H": -0.78, "Br": -0.83}, "mean_basin_volumes_Å3": {"Cs": 41.8, "Au": 47.5, "H": 24.6, "Br": 47.7}}, "structure": {"cell": {"a": 21.368, "b": 4.906, "c": 9.865, "beta": 103.54}, "sites": [["Cs", "4i", 0.1689, 0, 0.1076], ["Cs", "4i", 0.1736, 0, 0.569], ["Cs", "4i", 0.4874, 0, 0.7444], ["Au", "2a", 0, 0, 0], ["H", "4i", 0.3286, 0, 0.6589], ["Br", "2c", 0, 0, 0.5], ["Br", "4i", 0.3388, 0, 0.167]], "relaxed_in": "r²SCAN+rVV10", "starting_structure": "a calculated one from the Alexandria database"}, "ground_state": {"method": "r²SCAN+rVV10", "program": "our DFT code", "energy_above_hull_meV_per_atom": 62, "magnetic_order": "none"}, "notes_on_the_results": {"notes": ["The basins leave out 2% of the cell, where the density is under 0.001 electrons per bohr³."]}, "run_times": {"this_property": ["Our DFT code, r²SCAN+rVV10 single point with Bader charges (12 atoms, 96 k-points): 17 s on 16 vCPUs (Intel Xeon)."]}}